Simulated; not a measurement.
{"title": "On CaF₂(111), one Ca atom takes 1 TMEDA", "sort": "ligand addition", "process": "A model of a step in thermal atomic layer etching. Materials and reagents are varied systematically, so this pair needn't be a known or workable etch.", "surface": "CaF₂(111). The reacting atom is one of the top Ca atoms, chosen for its low coordination. It starts with 7 F as neighbours, of which no F is terminal.", "notation": "Each energy is that of its equation's right side less the left, so it's negative where energy is released. What isn't in square brackets is a gas. TMEDA is tetramethylethylenediamine.", "series": [{"series": "On fluorides and fluorinated surfaces, a metal atom takes 1 TMEDA", "what_changes": "the surface", "here": "CaF₂(111)"}, {"series": "On the (111) face of a fluorite difluoride, a metal atom takes 1 TMEDA", "what_changes": "the compound", "here": "CaF₂"}, {"series": "On CaF₂(111), one Ca atom takes 1 of a neutral base", "what_changes": "the ligand", "here": "TMEDA"}], "method": {"slab": "The slab was cut from the crystal, at r²SCAN+rVV10's lattice, as a stoichiometric and nonpolar one whose ending the learned potential PET-MAD chose. Both its sides were relaxed in r²SCAN+rVV10 before its lowest atoms were held. For this record DFT relaxed all but the 24 held atoms of the slab's 108 (Ca₃₆F₇₂), in a periodic cell of 13.27 by 13.27 Å at 60° (1.52 nm²) that is 27.5 Å high.", "dft": "Plane-wave PAW DFT in our DFT code, with a cutoff of 570 eV (around which the plane waves fade out), the Γ point alone, Gaussian smearing of 0.02 eV and a dipole correction. Each gas is one molecule in a box, at the same cutoff. Structures were converged on r²SCAN+rVV10's own forces, to 0.03 eV/Å unless a doubt says otherwise, by our optimiser, in which a learned potential only chooses the next point. Each energy is then a single point with a search for lower electronic states, magnetic ones included. The values in HSE06-D3(BJ), rev-vdW-DF2, RPBE and ωB97M-V are such single points on r²SCAN+rVV10's structures, and not those methods' own minima or saddles. RPBE has no dispersion term, so can put a state that dispersion binds, as it does a large adsorbed molecule, far too high.", "search": "Each changed surface was searched with the potential PET-MAD-S 1.6, learned from r²SCAN without spin, with D3(BJ) added, in 144 to 480 relaxations from random starts, short hot dynamics, ligands placed anew and hops of anions. Only forms in which every ligand is whole and bonded to the reacting atom, and no other metal atom has moved by over 1.6 Å, were counted. Those counts include a deeper search, from new starts and with more moves of anions, for the surface without its Ca atom and 2 F. The vacancy was also searched without the limit on moves, which gained 0.1 eV at most. Molecules' shapes and spins were searched with the learned potential OrbMol-v2. DFT relaxed the lowest one or few of each, and its own lowest is given. A lower form may exist.", "crystal": "The bulk crystal is CaF₂ in the space group Fm-3m, relaxed in r²SCAN+rVV10, with a 7×7×7 mesh of k-points."}, "known_errors": ["This sort of step hasn't been checked against measurements on surfaces.", "A search with twice the effort and another seed led DFT to a form of one of the changed surfaces over 0.1 eV lower in 11 of 46 repeated cases (by up to 1.33 eV). Those repeats were made without any deeper search. On halides, slabs with 1.5 to 2.1 times the atoms changed 12 cases' energies by 0.076 eV on average (2.1% of their mean size), and by at most 0.22. VASP, on the same structures and where it found the same total moments, changed 26 cases' energies by 0.035 eV on average (1.3% of their mean size), and by at most 0.18. A finer k-mesh changed 24 cases' energies by 0.007 eV on average (0.2% of their mean size), and by at most 0.08.", "With two or more ligands on the atom, one search alone can miss a far lower form. ", "Molecules and crystals passed our check of the changes between like cases, against measured or tabulated enthalpies, which include the vibrations that these energies lack. r²SCAN+rVV10's mean errors, with their shares of the enthalpies' mean size, were 0.17 eV (5%) for 19 sublimations of halides, 0.10 eV (9%) for 13 gaseous dimers and adducts, 0.31 eV (33%) for 9 gas reactions that each exchange two to four F for Cl (half of it from InF₃ alone) and 0.33 eV (35%) for 4 reactions that form gaseous acetylacetonates. In the first two groups its values mostly lie above the enthalpies. On r²SCAN+rVV10's structures the four shares were 4, 8, 50 and 52% in HSE06-D3(BJ); 11, 10, 39 and 46% in rev-vdW-DF2; 43, 42, 41 and 53% in RPBE; 4, 5, 35 and 24% in ωB97M-V.", "Energies are electronic ones, extrapolated to no smearing, with no zero-point, thermal or entropy terms and no spin–orbit coupling. They hold for this slab and coverage, and the slab's size wasn't varied for this case.", "These are differences between minima. No barrier was calculated, nor any decomposition of the ligands, and each gas is the one written molecule, though some would condense or form larger ones."], "values": [{"quantity": "energy to take up the last ligand", "definition": "[the starting surface] + TMEDA → [the surface with 1 TMEDA on its Ca atom]", "eV": {"r²SCAN+rVV10": -1.0, "HSE06-D3(BJ)": -1.07, "rev-vdW-DF2": -0.79, "RPBE": 0.38, "ωB97M-V": -1.0}, "agreement": "The 4 methods with dispersion agree on the sign, and span 0.28 eV, or 28% of r²SCAN+rVV10's value. RPBE, without dispersion, has the opposite sign to r²SCAN+rVV10."}, {"quantity": "energy for the atom to leave with its ligands", "definition": "[the surface with 1 TMEDA on its Ca atom] → [the surface without its Ca atom and 2 F] + CaF₂(TMEDA)", "eV": {"r²SCAN+rVV10": 5.82, "HSE06-D3(BJ)": 5.78, "rev-vdW-DF2": 5.09, "RPBE": 3.12, "ωB97M-V": 5.9}, "agreement": "The 4 methods with dispersion agree on the sign, and span 0.81 eV, or 14% of r²SCAN+rVV10's value. RPBE, without dispersion, has the same sign as r²SCAN+rVV10."}, {"quantity": "energy for the atom to leave as its plain halide", "definition": "[the starting surface] → [the surface without its Ca atom and 2 F] + CaF₂", "eV": {"r²SCAN+rVV10": 6.55, "HSE06-D3(BJ)": 6.46, "rev-vdW-DF2": 5.92, "RPBE": 4.75, "ωB97M-V": 6.66}, "agreement": "The 4 methods with dispersion agree on the sign, and span 0.74 eV, or 11% of r²SCAN+rVV10's value. RPBE, without dispersion, has the same sign as r²SCAN+rVV10."}, {"quantity": "energy of the whole removal from this site", "definition": "[the starting surface] + TMEDA → [the surface without its Ca atom and 2 F] + CaF₂(TMEDA)", "eV": {"r²SCAN+rVV10": 4.82, "HSE06-D3(BJ)": 4.72, "rev-vdW-DF2": 4.3, "RPBE": 3.49, "ωB97M-V": 4.89}, "agreement": "The 4 methods with dispersion agree on the sign, and span 0.59 eV, or 12% of r²SCAN+rVV10's value. RPBE, without dispersion, has the same sign as r²SCAN+rVV10."}, {"quantity": "energy of the whole removal from the bulk crystal", "definition": "[one Ca atom's share of the bulk crystal] + TMEDA → CaF₂(TMEDA)", "eV": {"r²SCAN+rVV10": 2.88, "HSE06-D3(BJ)": 2.83, "rev-vdW-DF2": 2.5, "RPBE": 1.94, "ωB97M-V": 2.84}, "agreement": "The 4 methods with dispersion agree on the sign, and span 0.38 eV, or 13% of r²SCAN+rVV10's value. RPBE, without dispersion, has the same sign as r²SCAN+rVV10."}], "states": {"about": "All of these are r²SCAN+rVV10's, unless a key names another method. An atom's number is its place in the cell, and a bonded neighbour is any atom within about 1.3 times the sum of the covalent radii. A slab's gap and edges are those of the whole thin slab at its k-points, surface states and underside included, so they aren't the material's own. Where a molecule has no bound empty level, its LUMO is a state of its box. The dipole is the whole cell's, and is positive where its positive end is on top. Numbers differ from state to state. Positions are those of the reacting atom, its ligands and their bonded neighbours, or of the atoms around a vacancy, with the vacuum along +z.", "each": [{"state": "the starting surface", "formula": "Ca₃₆F₇₂", "bonded_neighbours_Å": {"Ca16": "F64 2.33, F96 2.35, F65 2.35, F86 2.35, F84 2.35, F67 2.35, F87 2.35"}, "bonds_that_tie_it_to_the_surface_Å": {"Ca16": [2.33, 2.35, 2.35, 2.35, 2.35, 2.35, 2.35]}, "bader_charges_e": {"Ca16": 1.7}, "gap_eV": {"r²SCAN+rVV10": 7.54, "HSE06-D3(BJ)": 8.63}, "band_edges_from_the_vacuum_eV": {"r²SCAN+rVV10": {"highest_filled": -8.5, "lowest_empty": -0.96}, "HSE06-D3(BJ)": {"highest_filled": -9.56, "lowest_empty": -0.93}}, "dipole_e_Å": 0.03, "positions_Å": "Ca16 9.95 9.58 13.05; F64 9.95 9.58 10.71; F65 7.74 9.58 12.25; F67 11.06 7.66 12.26; F84 11.06 11.49 12.26; F86 8.85 7.66 13.84; F87 12.16 9.58 13.84; F96 8.85 11.49 13.85"}, {"state": "the surface with 1 TMEDA on its Ca atom", "formula": "Ca₃₆C₆H₁₆N₂F₇₂", "other_starts_relaxed_by_dft_lie_higher_by_eV": [0.0, 0.0, 0.11], "bonded_neighbours_Å": {"Ca16": "F87 2.32, F65 2.37, F96 2.38, F86 2.39, F84 2.40, F67 2.40, F64 2.42, N109 2.70"}, "bonds_that_tie_it_to_the_surface_Å": {"Ca16": [2.32, 2.37, 2.38, 2.39, 2.4, 2.4, 2.42]}, "ligands'_bonds_to_metal_atoms_Å": ["TMEDA: N109–Ca16 2.70, N114–Ca24 2.84"], "rise_from_its_starting_place_Å": 0.12, "bader_charges_e": {"Ca16": 1.69, "N109": -1.03, "N114": -1.04, "sum over the ligands": 0.04}, "gap_eV": {"r²SCAN+rVV10": 5.14, "HSE06-D3(BJ)": 5.78}, "band_edges_from_the_vacuum_eV": {"r²SCAN+rVV10": {"highest_filled": -5.74, "lowest_empty": -0.6}, "HSE06-D3(BJ)": {"highest_filled": -6.43, "lowest_empty": -0.65}}, "dipole_e_Å": 0.51, "positions_Å": "Ca16 9.94 9.59 13.17; Ca24 13.27 7.67 13.18; F64 9.95 9.57 10.75; F65 7.74 9.58 12.29; F67 11.07 7.65 12.32; F84 11.03 11.53 12.26; F86 8.82 7.57 13.78; F87 12.19 9.66 13.74; F96 8.79 11.56 13.86; N109 9.91 9.50 15.87; C110 8.57 9.06 16.25; C111 10.16 10.79 16.51; C112 10.88 8.44 16.26; C113 12.31 8.94 16.47; N114 13.34 8.01 16.00; C115 14.64 8.62 16.33; C116 13.24 6.71 16.68; H117 7.83 9.73 15.81; H118 8.39 8.06 15.88; H119 8.44 9.07 17.34; H120 10.21 10.71 17.61; H121 11.08 11.25 16.15; H122 9.34 11.46 16.25; H123 10.53 7.95 17.18; H124 10.87 7.68 15.47; H125 12.46 9.86 15.91; H126 12.47 9.16 17.53; H127 15.44 7.95 16.03; H128 14.71 8.82 17.41; H129 14.75 9.56 15.79; H130 12.30 6.23 16.43; H131 13.32 6.82 17.77; H132 14.05 6.07 16.34"}, {"state": "TMEDA", "formula": "C₆H₁₆N₂", "bader_charges_e": {"N6": -1.03}}, {"state": "the surface without its Ca atom and 2 F", "formula": "Ca₃₅F₇₀", "other_starts_relaxed_by_dft_lie_higher_by_eV": [0.26, 0.45], "bonded_neighbours_Å": {"F64": "Ca30 2.25, Ca35 2.25, Ca14 2.38", "F63": "Ca14 2.24, Ca31 2.25, Ca15 2.25", "F66": "Ca21 2.21, Ca23 2.29, Ca15 2.33", "F83": "Ca32 2.21, Ca33 2.29, Ca31 2.33", "F93": "Ca33 2.21, Ca23 2.21", "Ca23": "F93 2.21, F66 2.29, F84 2.37, F37 2.38, F44 2.39, F48 2.43, F86 2.49", "Ca33": "F93 2.21, F83 2.29, F85 2.37, F72 2.38, F44 2.39, F70 2.43, F92 2.49", "Ca35": "F71 2.22, F64 2.25, F74 2.26, F87 2.30, F78 2.31, F90 2.33"}, "gap_eV": {"r²SCAN+rVV10": 6.36, "HSE06-D3(BJ)": 7.39}, "dipole_e_Å": 0.2, "positions_Å": "Ca23 -0.04 7.70 13.10; Ca33 -0.04 11.45 13.10; Ca35 6.43 11.42 12.96; F63 9.95 9.58 10.56; F64 7.56 9.57 12.35; F66 -2.18 7.48 12.32; F83 -2.18 11.68 12.31; F93 -0.58 9.58 14.14"}, {"state": "CaF₂(TMEDA)", "formula": "CaC₆H₁₆N₂F₂", "other_starts_relaxed_by_dft_lie_higher_by_eV": [0.08], "bonded_neighbours_Å": {"Ca1": "F2 2.03, F3 2.06, N4 2.51, N9 2.52"}, "bader_charges_e": {"Ca1": 1.61, "F2": -0.85, "F3": -0.85, "N4": -1.07, "N9": -1.07}, "homo_lumo_gap_eV": {"r²SCAN+rVV10": 5.97, "HSE06-D3(BJ)": 6.6}, "positions_Å": "Ca1 7.43 8.77 10.31; F2 7.94 7.48 11.79; F3 5.90 9.75 9.33; N4 8.83 10.82 9.90; C5 10.13 10.94 10.56; C6 7.97 11.95 10.27; C7 8.96 10.76 8.43; C8 9.57 9.46 7.94; N9 8.71 8.29 8.19; C10 7.64 8.21 7.19; C11 9.51 7.06 8.18; H12 10.75 10.07 10.35; H13 9.98 10.99 11.64; H14 10.66 11.84 10.23; H15 6.98 11.80 9.83; H16 8.40 12.90 9.92; H17 7.88 12.00 11.35; H18 7.95 10.88 8.02; H19 9.57 11.60 8.07; H20 9.78 9.55 6.86; H21 10.53 9.28 8.43; H22 7.02 7.33 7.39; H23 8.05 8.11 6.17; H24 6.99 9.08 7.25; H25 8.86 6.21 8.37; H26 10.26 7.10 8.96; H27 10.00 6.91 7.21"}, {"state": "CaF₂", "formula": "CaF₂", "bonded_neighbours_Å": {"Ca1": "F3 1.98, F2 1.98"}, "bader_charges_e": {"Ca1": 1.65, "F3": -0.82}}]}, "run_times": ["r²SCAN+rVV10 relaxation in our DFT code, with the learned potential PET-MAD choosing the steps, 11 runs (105 to 132 atoms): 29 to 261 s each on 16 vCPUs (AMD EPYC).", "r²SCAN+rVV10 single point in our DFT code, with a search for lower electronic states, 11 runs (105 to 132 atoms): 48 to 249 s each on 16 vCPUs (AMD EPYC, Intel Xeon).", "search for low forms with the learned potential PET-MAD and D3(BJ), 5 runs (105 to 132 atoms): 1,836 to 3,940 s each on 16 vCPUs (AMD EPYC).", "search for low forms with the learned potential PET-MAD and D3(BJ) (108 atoms): 2,636 s on 32 vCPUs (AMD EPYC).", "rev-vdW-DF2 single point in our DFT code, with a search for lower electronic states, 4 runs (105 to 132 atoms): 33 to 119 s each on 16 vCPUs (AMD EPYC, Intel Xeon).", "RPBE single point in our DFT code, with a search for lower electronic states, 4 runs (105 to 132 atoms): 28 to 81 s each on 16 vCPUs (AMD EPYC, AMD EPYC 9755).", "HSE06-D3(BJ) single point in our DFT code, with a search for lower electronic states (108 atoms): 13 s on one H100.", "ωB97M-V single point in our DFT code, with a search for lower electronic states, 3 runs (105 to 108 atoms): 31 to 35 s each on one H200.", "HSE06-D3(BJ) single point in our DFT code, with a search for lower electronic states (132 atoms): 388 s on 16 vCPUs (Intel Xeon 6975P-C).", "ωB97M-V single point in our DFT code, with a search for lower electronic states (132 atoms): 1,472 s on 16 vCPUs (AMD EPYC 9755).", "search for a molecule's low forms with the learned potential OrbMol-v2, 3 runs (3 to 27 atoms): 8 to 68 s each on 8 vCPUs (AMD EPYC, Intel Xeon).", "r²SCAN+rVV10 relaxation of a molecule in our DFT code, with the learned potential OrbMol-v2 choosing the steps, 4 runs (3 to 27 atoms): 17 to 108 s each on 16 vCPUs (AMD EPYC, Intel Xeon).", "r²SCAN+rVV10 single point of a molecule in our DFT code, with a search for lower electronic states, 2 runs (3 to 24 atoms): 32 to 62 s each on 8 vCPUs (AMD EPYC).", "rev-vdW-DF2 single point of a molecule in our DFT code, with a search for lower electronic states, 2 runs (3 to 24 atoms): 20 to 32 s each on 8 vCPUs (AMD EPYC).", "RPBE single point of a molecule in our DFT code, with a search for lower electronic states, 2 runs (3 to 24 atoms): 10 to 18 s each on 8 vCPUs (AMD EPYC).", "HSE06-D3(BJ) single point of a molecule in our DFT code, with a search for lower electronic states (24 atoms): 14 s on one H200.", "ωB97M-V single point of a molecule in our DFT code, with a search for lower electronic states (24 atoms): 26 s on one H200.", "HSE06-D3(BJ) single point in our DFT code, with a search for lower electronic states, 2 runs (105 atoms): 15 to 19 s each on one H200.", "r²SCAN+rVV10 single point of a molecule in our DFT code, with a search for lower electronic states, 2 runs (27 atoms): 52 to 99 s each on 16 vCPUs (AMD EPYC, Intel Xeon).", "rev-vdW-DF2 single point of a molecule in our DFT code, with a search for lower electronic states (27 atoms): 32 s on 16 vCPUs (AMD EPYC).", "RPBE single point of a molecule in our DFT code, with a search for lower electronic states (27 atoms): 33 s on 16 vCPUs (AMD EPYC 9755).", "HSE06-D3(BJ) single point of a molecule in our DFT code, with a search for lower electronic states (27 atoms): 127 s on 16 vCPUs (Intel Xeon).", "ωB97M-V single point of a molecule in our DFT code, with a search for lower electronic states (27 atoms): 182 s on 16 vCPUs (AMD EPYC).", "HSE06-D3(BJ) single point of a molecule in our DFT code, with a search for lower electronic states (3 atoms): 27 s on 8 vCPUs (AMD EPYC).", "ωB97M-V single point of a molecule in our DFT code, with a search for lower electronic states (3 atoms): 57 s on 8 vCPUs (AMD EPYC).", "r²SCAN+rVV10 single point of the bulk crystal in our DFT code, with a search for lower electronic states (3 atoms): 4 s on 16 vCPUs (AMD EPYC).", "rev-vdW-DF2 single point of the bulk crystal in our DFT code, with a search for lower electronic states (3 atoms): 3 s on 16 vCPUs (AMD EPYC).", "RPBE single point of the bulk crystal in our DFT code, with a search for lower electronic states (3 atoms): 4 s on 16 vCPUs (AMD EPYC).", "HSE06-D3(BJ) single point of the bulk crystal in our DFT code, with a search for lower electronic states (3 atoms): 34 s on 16 vCPUs (AMD EPYC).", "ωB97M-V single point of the bulk crystal in our DFT code, with a search for lower electronic states (3 atoms): 17 s on one H200."]}